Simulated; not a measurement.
{"formula": "Dy", "space_group": "P6_3/mmc", "property": "relaxed structure and ground state", "method": {"name": "PBEsol", "program": "our DFT code", "in_general": "The crystal is relaxed with density functional theory in our DFT code, a plane-wave PAW code, using PBEsol, a GGA functional, with spin. DFT starts from a learned potential's guess (PET-MAD or PET-OMat) where that lies near the starting structure, and from the starting structure too where the guess goes far. A few collinear magnetic orders are tried wherever a moment survives, and the relaxation keeps the starting symmetry unless such an order lowers it. All this is at 0 K, for perfectly ordered crystals, without zero-point energy, spin–orbit coupling, a Hubbard U or long-range dispersion forces.", "caveats": ["Holding 4f in the core can leave false steps in formation energy against La and Lu, which keep it in the valence. We haven't measured them in PBEsol. A frozen 4f shell overstates the lanthanides' contraction. In our r²SCAN tests against measured cells, insulators' volumes were typically 2% too large with Pr or Nd and 1 to 2% too small with Dy to Tm, against 0.5% too large with Y, La or Lu.", "Our PAW files hold the 4f electrons of Dy in the core, as those of a trivalent ion, so its 4f moments and levels are left out unless a method treats that shell by name."]}, "notes": ["Dy is calculated as trivalent, with its 4f electrons held in the core, so their moment and levels are left out. Its PAW file is pslibrary's, regenerated by Quantum ESPRESSO 7.5's atomic code with an added f projector that was set by agreement with VASP.", "Holding 4f in the core can leave false steps in formation energy against La and Lu, which keep it in the valence. We haven't measured them in PBEsol. A frozen 4f shell overstates the lanthanides' contraction. In our r²SCAN tests against measured cells, insulators' volumes were typically 2% too large with Pr or Nd and 1 to 2% too small with Dy to Tm, against 0.5% too large with Y, La or Lu."], "structure": {"cell": {"a": 3.54, "c": 5.533}, "sites": [["Dy", "2c", "1/3", "2/3", 0.25]], "relaxed_in": "PBEsol", "starting_structure": "a measured one from the Crystallography Open Database", "before_relaxation": {"space_group": "P6_3/mmc", "cell": {"a": 3.59, "c": 5.647}, "sites": [["Dy", "2c", "1/3", "2/3", 0.25]]}}, "values": {"volume_Å3_per_atom": 30.02, "density_g_per_cm3": 8.99, "formation_energy_eV_per_atom": 0.0, "band_gap_eV": 0.0, "magnetic_order_without_4f_moments": "none"}, "measured": ["Measured at an unlisted temperature: a = 3.590 Å and c = 5.647 Å (Spedding et al., Acta Crystallographica, 1956; COD 9010993). The relaxed volume is 4.7% smaller."], "notes_on_the_results": {"notes": ["Relaxed Dy: space group P6_3/mmc, 2 atoms in the primitive cell, 30.02 Å³ per atom, 8.99 g/cm³", "Neighbours: Dy has 12 Dy (6 at 3.44 and 6 at 3.54 Å) [anticuboctahedron].", "Formation energy: 0.000 eV per atom, from hcp Dy (space group P6_3/mmc).", "Magnetism: no moments. No lower state came from starting with parallel or opposed spins. Dy's 4f moment is left out, since its 4f electrons are held in the core.", "Band gap (PBEsol): none, so it is a metal. The density of states at the Fermi level, averaged over about 0.1 eV, is 1.76 per eV per atom."]}, "run_times": {"this_calculation": ["Our DFT code, PBEsol single point, 6 runs: from 1 s (2 atoms, 196 k-points, spin-polarised) to 11 s (4 atoms, 576 k-points, spin-polarised, light settings) on 4 vCPUs (AMD EPYC), summing to 33 s.", "Our DFT code, PBEsol relaxation, 2 runs (2 atoms): 8 s (1,764 k-points, 7 steps) and 8 s (4,332 k-points, 4 steps) on 4 vCPUs (AMD EPYC).", "Our DFT code, PBEsol single point with band energies (2 atoms, 847 k-points, bands at 300 k-points): 6 s on 4 vCPUs (AMD EPYC).", "Together these used 3.7 vCPU-minutes."]}}